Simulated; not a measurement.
{"material": "amorphous La₆₀Zr₄₀ oxide", "nominal_atomic_percent": {"La": 22.22, "O": 62.96, "Zr": 14.81}, "how_its_cells_were_made": "The learned potential PET-MAD-S 1.6 cooled 6 melts of about 99 atoms (starting temperature 3900 to 4500 K) at 95 to 300 K/ps, with its pressure corrected to DFT's, to 45% of their starting temperature, and then to 300 K in a few ps. VASP, in r²SCAN+rVV10 without spin, then relaxed each glass's atoms and volume at 0 K. Springs kept the hot anions from pairing. So fast a quench leaves more disorder than a real glass has, and the composition may really crystallise or unmix.", "cell": "Number 6 of 6. One cell's values scatter about the glass's.", "atoms_in_the_cell": {"La": 22, "O": 61, "Zr": 14}, "structure": {"method": "A learned potential's quench, last relaxed in r²SCAN+rVV10 by our DFT code.", "cubic_cell_side_angstrom": 11.337, "positions_angstrom": {"La": [[3.55, 11.08, 3.53], [9.17, 7.13, 5.5], [3.83, 3.85, 3.79], [3.86, 7.64, 9.19], [5.76, 2.02, 1.16], [0.31, 2.83, 9.41], [6.13, 10.04, 10.99], [3.89, 7.47, 1.5], [9.02, 3.45, 2.67], [6.45, 1.84, 9.13], [8.29, 7.12, 8.92], [5.58, 4.77, 7.28], [0.93, 6.95, 3.4], [2.67, 2.17, 6.63], [1.36, 2.33, 1.61], [10.38, 10.75, 3.75], [1.17, 5.87, 7.27], [9.06, 7.65, 1.41], [2.85, 11.28, 9.77], [9.44, 0.2, 0.38], [7.0, 1.79, 5.19], [6.85, 9.73, 3.47]], "O": [[10.52, 7.56, 7.64], [0.84, 0.01, 1.99], [5.67, 11.15, 4.99], [8.02, 9.73, 1.24], [8.06, 3.91, 9.26], [3.7, 3.22, 1.23], [9.71, 1.86, 8.09], [6.51, 3.55, 3.45], [4.27, 1.03, 8.0], [8.91, 8.86, 3.92], [3.14, 6.2, 3.52], [5.58, 7.76, 11.23], [10.33, 7.77, 10.58], [3.8, 5.81, 10.84], [1.13, 0.97, 8.1], [8.11, 5.59, 6.99], [1.37, 7.06, 9.41], [3.71, 6.36, 7.08], [6.77, 0.15, 7.46], [2.82, 1.84, 3.48], [1.36, 4.37, 11.32], [7.92, 9.45, 9.41], [5.56, 7.72, 3.56], [8.34, 6.03, 3.29], [2.08, 1.92, 10.72], [2.46, 3.86, 8.63], [7.94, 6.19, 11.05], [11.33, 3.62, 3.06], [1.89, 7.6, 5.51], [8.91, 1.05, 2.66], [5.46, 11.13, 2.11], [4.75, 2.9, 5.71], [4.13, 8.98, 6.0], [7.13, 2.94, 7.06], [1.47, 7.27, 1.03], [9.21, 3.34, 5.22], [5.42, 5.62, 5.13], [9.05, 0.03, 5.85], [11.06, 5.82, 5.07], [3.1, 9.46, 0.11], [5.97, 6.3, 9.01], [4.76, 9.75, 8.76], [1.98, 4.16, 5.41], [4.87, 0.8, 10.73], [0.4, 10.18, 10.71], [10.53, 5.03, 9.63], [10.16, 2.59, 0.18], [10.22, 5.51, 1.02], [5.48, 5.6, 1.67], [1.89, 9.33, 8.22], [3.02, 11.21, 5.92], [2.48, 9.06, 2.94], [0.36, 1.69, 5.45], [7.52, 0.85, 10.95], [7.72, 8.54, 6.75], [10.28, 10.31, 8.18], [11.01, 8.8, 2.25], [5.28, 3.72, 10.14], [0.28, 10.22, 5.64], [11.08, 3.99, 7.17], [7.46, 3.77, 0.77]], "Zr": [[6.44, 5.67, 3.37], [4.0, 7.16, 5.18], [0.02, 8.77, 9.13], [8.99, 3.77, 7.35], [4.9, 10.76, 6.96], [3.24, 3.82, 10.59], [0.01, 3.67, 5.06], [5.98, 5.56, 10.98], [1.98, 9.49, 6.26], [10.82, 0.6, 6.94], [1.26, 9.52, 1.13], [8.3, 10.19, 7.55], [0.4, 6.11, 11.02], [9.05, 4.32, 10.96]]}}, "density": {"method": "The volume that VASP's r²SCAN+rVV10 gave after the learned potential's quench.", "known_error": "It was 4% from the measured density (root mean square) in 45 oxide glasses and dense films.", "g_per_cm3": 6.05}, "thermal_conductivity": {"method": "Calculated by the harmonic theory of Allen and Feldman, in r²SCAN+rVV10 without spin, by our plane-wave PAW DFT code. That relaxed the cell's atoms again at its volume, to 0.003 eV/Å, and found its force constants by perturbation theory, at 500 eV and Γ. They were interpolated to 4×4×4 wavevectors, with the long-ranged forces of the Born charges. A mode's diffusivity sums its couplings to the others by the heat flux, and we gave that sum's delta function a Gaussian's standard deviation of 0.93 meV, which is four spacings of the lower half of the modes. The modes have Bose–Einstein statistics, and the structure is frozen at every temperature. Anharmonicity, the long free paths of sound waves, any electrons' heat and a film's interfaces are left out.", "known_error": "It usually reads low, and it failed its check on films. For about 55 bulk oxide glasses at room temperature, it gave a median 0.8 of the measured value, and 0.65 to 1.1 for eight in ten. About a quarter of those were measured as diffusivities, which we multiplied by our own heat capacities. For 19 oxide and nitride films the median was 0.8 too, but that range was 0.5 to 1.6, and it predicted the changes between one laboratory's films no better than assuming none. In–Zn and In–Ga–Zn oxides read 0.45 to 0.75, and no oxide of Hf or Zr could be checked. Other temperatures are nearly unchecked, and the cold values can be much lower still, as Si₃N₄'s was at 100 K.", "cautions": ["Some of these results are doubtful; see the notes after them."], "at_300_k_w_per_m_k": 0.821, "along_x_y_and_z_at_300_k_w_per_m_k": [0.844, 0.812, 0.808], "by_temperature_w_per_m_k": {"100 K": 0.452, "150 K": 0.605, "200 K": 0.707, "250 K": 0.775, "300 K": 0.821, "400 K": 0.875, "500 K": 0.904, "600 K": 0.92}, "notes_on_the_results": {"cautions": ["In this cell, some interpolated modes away from Γ are imaginary, and are left out.", "In this cell, halving or doubling the Gaussian changes the value at 100 K by 11%."]}}, "dielectric_response": {"method": "Perturbation theory in r²SCAN+rVV10 by our DFT code, on a shifted 2×2×2 mesh, with the ions' part from the harmonic modes at Γ. One soft mode can dominate that part in a cell.", "known_error": "These weren't themselves checked against measurements. In 356 oxide cells both constants were a median 2% above those of a method in VASP, whose static constant erred by about 25% against measured oxides. That one was 1.6 to 1.8 times too high for five of nine films with much La or Zr, and only 0.4 to 0.6 of the four highest measured constants, those of Nb₂O₅, SrTa₂O₆, LaLuO₃ and a bismuth borate.", "electronic_dielectric_constant": 4.44, "static_dielectric_constant": 31.7, "mean_born_charges_e": {"La": 4.19, "O": -2.65, "Zr": 4.98}}, "notes_on_the_results": {"remarks": ["3 of the 6 melts showed Bragg peaks at first, and ended amorphous only when cooled again, faster."]}, "run_times": ["r²SCAN+rVV10 relaxation, perturbation theory with a field and Allen–Feldman sums in our DFT code (97 atoms): 640 s on 16 vCPUs (AMD EPYC)."]}